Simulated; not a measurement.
{"formula": "NbNiSi", "space_group": "Pnma", "property": "Raman spectrum", "method": {"name": "harmonic modes at Γ, from force constants by perturbation theory in r²SCAN", "program": "The DFT code, with our own scripts for the modes and their symmetries", "known_error": "In our tests on 8 metals, half of 23 measured Raman lines were met within 2.1%, but three were 13 to 15% off."}, "notes": ["Only a few kinds of bond are examined in naming a mode's motion, so it may also stretch others.", "The lines' areas aren't calculated.", "The k-points can move a metal's low modes far: in our tests a denser mesh raised one by half in one metal, and made a large imaginary one real in another."], "caution": "Some of these results are doubtful; see the notes after them.", "values": {"lines_allowed_by_symmetry": 18, "strongest_line_cm-1": null, "strongest_line_percent_of_area": null, "strongest_line_efficiency_1e-9_per_cm_per_sr": null, "total_efficiency_1e-9_per_cm_per_sr": null, "lines": [{"frequency_cm-1": 116, "symmetry": "Ag", "kinetic_energy_and_motion": "Ni 52%, Nb 32%, Si 16%"}, {"frequency_cm-1": 136, "symmetry": "B2g", "kinetic_energy_and_motion": "Ni 64%, Nb 29%"}, {"frequency_cm-1": 155, "symmetry": "B1g", "kinetic_energy_and_motion": "Nb 66%, Ni 18%, Si 16%"}, {"frequency_cm-1": 157, "symmetry": "B3g", "kinetic_energy_and_motion": "Ni 60%, Nb 32%"}, {"frequency_cm-1": 163, "symmetry": "Ag", "kinetic_energy_and_motion": "Nb 74%, Si 17%"}, {"frequency_cm-1": 170, "symmetry": "B1g", "kinetic_energy_and_motion": "Ni 72%, Nb 26%"}, {"frequency_cm-1": 176, "symmetry": "B2g", "kinetic_energy_and_motion": "Nb 69%, Ni 23%"}, {"frequency_cm-1": 203, "symmetry": "B3g", "kinetic_energy_and_motion": "Nb 67%, Ni 27%"}, {"frequency_cm-1": 206, "symmetry": "B2g", "kinetic_energy_and_motion": "Nb 70%, Ni 29%"}, {"frequency_cm-1": 216, "symmetry": "Ag", "kinetic_energy_and_motion": "Ni 81%, Nb 16%"}, {"frequency_cm-1": 223, "symmetry": "Ag", "kinetic_energy_and_motion": "Nb 61%, Ni 36%"}, {"frequency_cm-1": 246, "symmetry": "B2g", "kinetic_energy_and_motion": "Ni 77%, Nb 18%"}, {"frequency_cm-1": 368, "symmetry": "B2g", "kinetic_energy_and_motion": "Si 85%; stretches Ni–Si"}, {"frequency_cm-1": 373, "symmetry": "Ag", "kinetic_energy_and_motion": "Si 81%, Ni 16%; stretches Ni–Si"}, {"frequency_cm-1": 396, "symmetry": "B2g", "kinetic_energy_and_motion": "Si 93%; stretches Ni–Si"}, {"frequency_cm-1": 398, "symmetry": "Ag", "kinetic_energy_and_motion": "Si 82%; stretches Ni–Si"}, {"frequency_cm-1": 414, "symmetry": "B3g", "kinetic_energy_and_motion": "Si 87%; stretches Ni–Si"}, {"frequency_cm-1": 424, "symmetry": "B1g", "kinetic_energy_and_motion": "Si 82%; stretches Ni–Si"}], "optical_modes_by_where_symmetry_allows_them": {"Raman": "6Ag + 3B1g + 6B2g + 3B3g", "infrared": "5B1u + 2B2u + 5B3u", "neither Raman nor infrared": "3Au"}}, "structure": {"cell": {"a": 6.215, "b": 3.668, "c": 7.05}, "sites": [["Nb", "4c", 0.0188, 0.25, 0.176], ["Ni", "4c", 0.152, 0.25, 0.567], ["Si", "4c", 0.2809, 0.25, 0.8831]], "relaxed_in": "r²SCAN", "starting_structure": "a calculated one from the Materials Project"}, "ground_state": {"method": "r²SCAN", "program": "dft", "energy_above_hull_meV_per_atom": 0, "magnetic_order": "none"}, "notes_on_the_results": {"notes": ["In r²SCAN the crystal has no gap, so any laser would be in resonance.", "A separate calculation of its harmonic spectrum, by frozen waves, found no imaginary mode at its own wavevectors."]}, "run_times": {"this_property": ["r²SCAN DFPT Γ-point phonons with their ground state (12 atoms, 540 k-points): 35 min on 16 vCPUs (Intel Xeon)."]}}